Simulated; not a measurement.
{"subject": "A step of wet etching: the Si–Si bond of SiF₂–Si on an edge of a ten-atom cage cut from silicon and capped with H, as on a (100) face, attacked in water by H₂SO₅, as an oxidant, with 3 further water molecules", "context": "The cluster is a free molecule that stands for one site of silicon, with no lattice to hold it. The etchant is met in sulfuric acid with H₂O₂. Clusters and etchants are crossed systematically, so this needn't be a workable etch, and one step's rate isn't a film's etch rate.", "cluster_smiles": "F[Si:1]1(F)[SiH]2[SiH2][SiH]3[SiH2][SiH]([SiH2]2)[SiH2][SiH:2]1[SiH2]3", "etchant_smiles": "[OH:3][O:4]S(O)(=O)=O", "numbered_atoms": "1 is the centre, 2 leaves it, and 3 or an atom like it attacks, and parts from 4. Protons on N, O, S and halogens are free to move, so the names are of the starting forms.", "total_charge": 0, "method": {"search": "A learned potential (OrbMol-v2), with a correction for the solvent that we fitted to DFT, searched at random for the complexes, intermediates and saddles, with protons passing directly or by way of the other molecules. It kept only paths on which the named etchant breaks the named bond, though a water may bind the centre too, and which leave the cluster's other bonds whole. So an attack by another of the molecules, on another bond or on a capping group may be faster. Most of that search ran on a quicker network that we taught to copy the potential, which then refined the lowest. All structures are closed shells, so no path by way of radicals, or of the solid's own electrons and holes, was searched.", "structures_and_vibrations": "B3LYP-D4 in PySCF, in a C-PCM continuum of water with SMD's radii (but at least 2 Å for metals), then converged the lowest candidates, followed each saddle downhill to both its ends by relaxations in short steps, and gave the vibrations, by differences of its forces. Its basis is def2-SVP on H to F, and def2-TZVP on heavier atoms without the main groups' f functions, with diffuse functions on N, chalcogens and halogens. Every structure, vibration and energy here is from DFT or beyond. ", "energies": "Final energies are single points by PySCF, in the def2-TZVPD basis with density fitting, in SMD's continuum of water at 25 °C, with SMD18's radii for Br and I and at least 2 Å for each metal. Elements past Kr have def2's scalar-relativistic core potentials, and there is no other relativity, no spin–orbit coupling and no counterpoise correction. The second continuum is C-PCM, with 1.2 times the van der Waals radii (1.32 Å for H, and at least 2.4 Å for metals) and no surface tensions. The values in a vacuum are on the same structures. There most ions with two or more negative charges don't bind their last electrons, which only the basis holds in. CCSD(T) is a composite estimate of its basis limit in a vacuum, with ωB97M-V's solvation energy added: Hartree–Fock in quadruple zeta, MP2's correlation extrapolated from triple and quadruple zeta (both by PySCF), and Psi4's DLPNO-CCSD(T) less its local MP2 in triple zeta, with its normal cut-offs, but for a tight one on pairs and looser ones on triples. The bases are jun-cc-pV(n+d)Z for H, B to F and Al to Cl, cc-pwCVnZ for the d block, and aug-cc-pwCVnZ less its highest diffuse shell for the heavier p block, with core potentials from Cu on. The d block's outer cores and the heavier p block's d shells are correlated, and other cores are frozen. On 14 small reactions of ours, the local approximation was 0.014 eV (0.6% of their mean size) from canonical CCSD(T) on average, and at most 0.04 eV (3%), and bound every complex a little too weakly.", "charges_and_bond_orders": "Charges, Wiberg's bond orders (both in intrinsic atomic orbitals) and frontier levels are ωB97M-V's in SMD. Atoms are numbered by their lines in that point's own structure, and angles are in degrees.", "free_energies": "A free energy adds to each method's energy the zero-point and thermal terms of a rigid rotor and harmonic oscillator, with Grimme's free-rotor entropy for soft modes, at 1 mol/L. Each state is the lowest arrangement that was found for it, with no symmetry number or entropy of conformers, so values are for one bond. Changes of conformer and of hydrogen bonds, the moves of protons away from an intermediate's centre or within the reactants' and products' complexes, and a metal's uptake of water are all taken to be fast.", "barriers_and_rates": "The barrier is the largest rise in free energy along the path, from the separate reactants, their complex, or any intermediate that is reached before that rise's top. B3LYP-D4, with estimated thermal terms, judges which minima off the path are so reached. But where such a minimum seemed deep enough to raise the barrier, and its way in lay within about 30 kJ/mol of that top, ωB97M-V at 25 °C settles it for all methods. Every method's barrier is along the path that is lowest by ωB97M-V, which needn't be its own lowest. Rates are Eyring's, with no tunnelling or recrossing. The continuum is that of pure water at 25 °C at every temperature, which is a rough stand-in for a hot or concentrated bath, and its own entropy is counted in the energy. Bringing molecules together costs a gas's entropy here, so a barrier from the separate reactants probably grows too fast with temperature, by roughly 15 kJ/mol in 100 K, and these rates give no reliable activation energy."}, "known_errors": "These calculations missed their check against measurements, in every method. On 31 measured rates of molecules in water, ωB97M-V's barriers are 13 kJ/mol (17%) off on average, which is over a hundredfold in rate. It orders 49 of 53 clearly different pairs of molecules' rates rightly, but its differences are about as far off as the measured ones are large. Against 19 etch rates of Si, Ge and their compounds, each taken as one site's barrier, it's 27 kJ/mol (30%) off, and orders only 16 of 21 clear pairs rightly, so it doesn't predict selectivities. Its 22 activation energies are 30 kJ/mol (51%) too low on average. No molecule tested an oxidation, fluoride's attack on Si, or any bond of Si or Ge but Si–O, and nothing tested HfO₂, ZrO₂, a low-k film or any III–V compound but AlN. For Si–Si and Si–H bonds, ωB97M-V's barriers are 4 kJ/mol (5%) off on average against five etch rates of silicon, in baths with no oxidant. In our oxidations by peroxides, ωB97M-V is on average 14 kJ/mol (about 12% of the barrier) above CCSD(T) at 100 highest saddles whose O–O is over 1.7 Å, by up to 49, but on average level with it at 292 shorter ones. So a barrier with a long O–O is probably too high, and its choice between two mechanisms with unlike O–O lengths is unreliable. The products' complex is the lowest oxidised form that was found, which may lie further steps beyond the last saddle. In our own tests, three new searches in place of the one, with an earlier and less thorough way of following them up, moved 102 barriers by 4 kJ/mol (6%) on average, 13 of them by over 10, and by at most 26. Converging and vibrating the structures again in a triple-zeta basis on every atom moved 21 smaller cases' barriers by 1.2 kJ/mol (1.4%) on average, and by at most 4. The forces leave out the grid's response. Adding it, on a finer grid, moved 34 structures' free energies by 0.3 kJ/mol on average (0.4% of a typical barrier), and by at most 3.", "separate_reactants": {"about": "The zero of every level is the cluster alone at 1 mol/L, and the etchant together with its waters at 1 mol/L, each in the continuum. That leaves out the coming together of HSO₅⁻ and H₃O⁺ from a dilute bath, whose free energy is +20 kJ/mol by ωB97M-V at 1 mol/L, from three waters round each.", "cluster": {"centre": "Si2", "centre's_charge": 1.21, "centre's_neighbours": [{"atoms": "Si2–Si11", "group": "SiH(Si)(Si), which leaves", "length_ang": 2.346, "bond_order": 0.93, "charge": -0.04}, {"atoms": "Si2–F1", "group": "F", "length_ang": 1.63, "bond_order": 0.63, "charge": -0.58, "hydrogen_bonds_accepted": 0, "angle_from_the_leaving_atom": 110}, {"atoms": "Si2–F3", "group": "F", "length_ang": 1.63, "bond_order": 0.63, "charge": -0.58, "hydrogen_bonds_accepted": 0, "angle_from_the_leaving_atom": 110}, {"atoms": "Si2–Si4", "group": "SiH(Si)(Si)", "length_ang": 2.348, "bond_order": 0.93, "charge": -0.04, "angle_from_the_leaving_atom": 115}], "highest_filled_eV": -9.272, "lowest_empty_eV": 0.209}, "etchant_with_its_waters": {"molecules": "HSO₅⁻ + H₃O⁺ + 2 H₂O", "highest_filled_eV": -10.793}}, "mechanism": "oxidation in several steps", "lowest_path_found": [{"point": "the reactants' complex", "molecules": "Si₁₀H₁₄F₂ + HSO₅⁻ + H₃O⁺ + 2 H₂O", "free_energy_at_25_C_kJ_per_mol": {"ωB97M-V": 31.2, "PBE0-D3(BJ)": 35.1, "r²SCAN-D4": 36.5, "LC-ωPBE-D3(BJ)": 28.3, "ωB97M-V in C-PCM": 32.9}, "energy_without_thermal_terms_by_ωB97M-V_kJ_per_mol": -26.5, "centre": "Si2", "centre's_charge": 1.19, "centre's_neighbours": [{"atoms": "Si2–Si11", "group": "SiH(Si)(Si), which leaves", "length_ang": 2.347, "bond_order": 0.93, "charge": -0.02}, {"atoms": "Si2–F1", "group": "F", "length_ang": 1.636, "bond_order": 0.61, "charge": -0.56, "hydrogen_bonds_accepted": 1, "angle_from_the_leaving_atom": 114}, {"atoms": "Si2–F3", "group": "F", "length_ang": 1.642, "bond_order": 0.6, "charge": -0.59, "hydrogen_bonds_accepted": 0, "angle_from_the_leaving_atom": 105}, {"atoms": "Si2–Si4", "group": "SiH(Si)(Si)", "length_ang": 2.347, "bond_order": 0.93, "charge": -0.01, "angle_from_the_leaving_atom": 116}]}, {"point": "saddle 1", "what": "Between the two ends of its descents, Si2–O13 forms and H39 moves from O13 to O19.", "unstable_mode_per_cm": "389i", "that_mode_mostly_changes": ["O13–H39", "O19–H39"], "free_energy_at_25_C_kJ_per_mol": {"ωB97M-V": 71.5, "PBE0-D3(BJ)": 75.6, "r²SCAN-D4": 69.1, "LC-ωPBE-D3(BJ)": 71.4, "ωB97M-V in C-PCM": 87.4}, "energy_without_thermal_terms_by_ωB97M-V_kJ_per_mol": 12.5, "centre": "Si2", "centre's_charge": 1.16, "centre's_neighbours": [{"atoms": "Si2–Si11", "group": "SiH(Si)(Si), which leaves", "length_ang": 2.356, "bond_order": 0.91, "charge": -0.02}, {"atoms": "Si2–F1", "group": "F", "length_ang": 1.707, "bond_order": 0.49, "charge": -0.63, "hydrogen_bonds_accepted": 0, "angle_from_the_leaving_atom": 95}, {"atoms": "Si2–F3", "group": "F", "length_ang": 1.671, "bond_order": 0.57, "charge": -0.55, "hydrogen_bonds_accepted": 1, "angle_from_the_leaving_atom": 118}, {"atoms": "Si2–Si4", "group": "SiH(Si)(Si)", "length_ang": 2.358, "bond_order": 0.92, "charge": 0.0, "angle_from_the_leaving_atom": 115}, {"atoms": "Si2–O13", "group": "O(O)", "length_ang": 2.022, "bond_order": 0.36, "charge": -0.44, "hydrogen_bonds_accepted": 1, "angle_from_the_leaving_atom": 88}], "other_changing_bonds": [{"atoms": "O13–H39", "length_ang": 1.235, "bond_order": 0.39}, {"atoms": "O19–H39", "length_ang": 1.178, "bond_order": 0.44}]}, {"point": "intermediate 1", "what": "an adduct", "molecules": "Si₁₀H₁₄SO₅F₂²⁻ + 2 H₃O⁺ + H₂O", "free_energy_at_25_C_kJ_per_mol": {"ωB97M-V": 63.0, "PBE0-D3(BJ)": 67.5, "r²SCAN-D4": 58.5, "LC-ωPBE-D3(BJ)": 68.7, "ωB97M-V in C-PCM": 83.7}, "energy_without_thermal_terms_by_ωB97M-V_kJ_per_mol": -4.7, "centre": "Si2", "centre's_charge": 1.22, "centre's_neighbours": [{"atoms": "Si2–Si11", "group": "SiH(Si)(Si), which leaves", "length_ang": 2.375, "bond_order": 0.85, "charge": -0.03}, {"atoms": "Si2–F1", "group": "F", "length_ang": 1.695, "bond_order": 0.54, "charge": -0.56, "hydrogen_bonds_accepted": 1, "angle_from_the_leaving_atom": 126}, {"atoms": "Si2–F3", "group": "F", "length_ang": 1.725, "bond_order": 0.47, "charge": -0.64, "hydrogen_bonds_accepted": 0, "angle_from_the_leaving_atom": 92}, {"atoms": "Si2–Si4", "group": "SiH(Si)(Si)", "length_ang": 2.353, "bond_order": 0.9, "charge": -0.03, "angle_from_the_leaving_atom": 114}, {"atoms": "Si2–O13", "group": "O(O)", "length_ang": 1.809, "bond_order": 0.52, "charge": -0.54, "hydrogen_bonds_accepted": 0, "angle_from_the_leaving_atom": 83}]}, {"point": "saddle 2", "what": "Between the two ends of its descents, Si11–O13 forms, Si2–Si11 breaks, O13–O14 breaks and H37 moves from O19 to O18.", "unstable_mode_per_cm": "350i", "that_mode_mostly_changes": ["O13–O14", "Si11–O13"], "free_energy_at_25_C_kJ_per_mol": {"ωB97M-V": 82.0, "PBE0-D3(BJ)": 78.1, "r²SCAN-D4": 54.8, "LC-ωPBE-D3(BJ)": 95.6, "ωB97M-V in C-PCM": 111.4}, "energy_without_thermal_terms_by_ωB97M-V_kJ_per_mol": 19.2, "centre": "Si2", "centre's_charge": 1.23, "centre's_neighbours": [{"atoms": "Si2–Si11", "group": "SiH(Si)(Si), which leaves", "length_ang": 2.429, "bond_order": 0.75, "charge": 0.0}, {"atoms": "Si2–F1", "group": "F", "length_ang": 1.69, "bond_order": 0.54, "charge": -0.57, "hydrogen_bonds_accepted": 1, "angle_from_the_leaving_atom": 139}, {"atoms": "Si2–F3", "group": "F", "length_ang": 1.761, "bond_order": 0.44, "charge": -0.58, "hydrogen_bonds_accepted": 1, "angle_from_the_leaving_atom": 89}, {"atoms": "Si2–Si4", "group": "SiH(Si)(Si)", "length_ang": 2.338, "bond_order": 0.91, "charge": -0.03, "angle_from_the_leaving_atom": 112}, {"atoms": "Si2–O13", "group": "O(O)", "length_ang": 1.731, "bond_order": 0.63, "charge": -0.55, "hydrogen_bonds_accepted": 0, "angle_from_the_leaving_atom": 74}], "other_changing_bonds": [{"atoms": "Si11–O13", "length_ang": 2.569, "bond_order": 0.12}, {"atoms": "O13–O14", "length_ang": 1.595, "bond_order": 0.79}, {"atoms": "O18–H37", "length_ang": 1.497, "bond_order": 0.2}, {"atoms": "O19–H37", "length_ang": 1.037, "bond_order": 0.62}], "other_imaginary_modes_counted_as_real_per_cm": ["16i"]}, {"point": "the products' complex", "molecules": "Si₁₀H₁₄OF₂ + HSO₄⁻ + H₃O⁺ + 2 H₂O", "free_energy_at_25_C_kJ_per_mol": {"ωB97M-V": -502.7, "PBE0-D3(BJ)": -473.0, "r²SCAN-D4": -482.3, "LC-ωPBE-D3(BJ)": -496.1, "ωB97M-V in C-PCM": -502.9}, "energy_without_thermal_terms_by_ωB97M-V_kJ_per_mol": -564.0, "centre": "Si2", "centre's_charge": 1.62, "centre's_neighbours": [{"atoms": "Si2–Si11", "group": "SiH(O)(Si)(Si), which leaves", "length_ang": 3.133, "bond_order": 0, "charge": 0.66}, {"atoms": "Si2–F1", "group": "F", "length_ang": 1.613, "bond_order": 0.63, "charge": -0.56, "hydrogen_bonds_accepted": 1}, {"atoms": "Si2–F3", "group": "F", "length_ang": 1.622, "bond_order": 0.62, "charge": -0.58, "hydrogen_bonds_accepted": 0}, {"atoms": "Si2–Si4", "group": "SiH(Si)(Si)", "length_ang": 2.331, "bond_order": 0.91, "charge": -0.04}, {"atoms": "Si2–O13", "group": "O(Si)", "length_ang": 1.628, "bond_order": 0.75, "charge": -0.98, "hydrogen_bonds_accepted": 1}], "imaginary_modes_counted_as_real_per_cm": ["8i"]}], "barrier": {"at_25_C_kJ_per_mol": {"ωB97M-V": 82.0, "PBE0-D3(BJ)": 78.1, "r²SCAN-D4": 69.1, "LC-ωPBE-D3(BJ)": 95.6, "ωB97M-V in C-PCM": 111.4}, "range_over_the_methods_kJ_per_mol": 42.3, "that_range_as_percent_of_ωB97M-V's_barrier": 52, "by_ωB97M-V_it_runs": "from the separate reactants to saddle 2", "its_parts_by_ωB97M-V_kJ_per_mol": {"energy_in_a_vacuum": 160.1, "the_continuum": -140.9, "zero_point_energy": 3.5, "thermal_enthalpy": -0.5, "minus_T_times_entropy": 59.9}, "the_same_rise_by_the_structures'_B3LYP-D4_kJ_per_mol": 74.3}, "rates": [{"celsius": 25, "barrier_by_ωB97M-V_kJ_per_mol": 82.0, "log10_of_the_rate_per_second_with_1_mol_per_L_of_etchant_with_its_parts_together": {"ωB97M-V": -1.6, "PBE0-D3(BJ)": -0.9, "r²SCAN-D4": 0.7, "LC-ωPBE-D3(BJ)": -4.0, "ωB97M-V in C-PCM": -6.7}}, {"celsius": 80, "barrier_by_ωB97M-V_kJ_per_mol": 93.5, "log10_of_the_rate_per_second_with_1_mol_per_L_of_etchant_with_its_parts_together": {"ωB97M-V": -1.0, "PBE0-D3(BJ)": -0.4, "r²SCAN-D4": 0.9, "LC-ωPBE-D3(BJ)": -3.0, "ωB97M-V in C-PCM": -5.3}}, {"celsius": 130, "barrier_by_ωB97M-V_kJ_per_mol": 104.0, "log10_of_the_rate_per_second_with_1_mol_per_L_of_etchant_with_its_parts_together": {"ωB97M-V": -0.6, "PBE0-D3(BJ)": 0.0, "r²SCAN-D4": 1.1, "LC-ωPBE-D3(BJ)": -2.3, "ωB97M-V in C-PCM": -4.4}}], "net_reaction": {"about": "That bond's reaction with the neutral reagent, between separate molecules in the continuum with no explicit water, each at 1 mol/L but for water, which is pure. The path's own products may differ from these, as by taking up water. Against eight measured equilibria, ωB97M-V's net reactions are 28 kJ/mol (109%) too favourable for the four in which HF replaces a borate's OH, and 6 (47%) off on average for the rest.", "smiles": "F[Si]1(F)[SiH]2[SiH2][SiH]3[SiH2][SiH]([SiH2]2)[SiH2][SiH]1[SiH2]3 + O=S(=O)(O)OO >> F[Si]1(F)O[SiH]2[SiH2][SiH]3[SiH2][SiH]([SiH2]2)[SiH2][SiH]1[SiH2]3 + O=S(=O)(O)O", "free_energy_at_25_C_kJ_per_mol": {"ωB97M-V": -541.2, "PBE0-D3(BJ)": -515.6, "r²SCAN-D4": -523.7, "LC-ωPBE-D3(BJ)": -534.0, "CCSD(T)": -546.1, "ωB97M-V in C-PCM": -542.4}, "energy_without_thermal_terms_by_ωB97M-V_kJ_per_mol": -547.1}, "other_saddles_or_held_points": {"about": "These are the structures' own B3LYP-D4 energies, with no thermal terms, above the reactants' complex. None is on the paths above.", "list": [{"between": ["the reactants' complex", "the products' complex"], "is_a_saddle": true, "energy_kJ_per_mol": 58.8, "changing_bonds_ang": ["Si–Si 2.42", "Si–O 1.81", "Si–O 2.67", "O–O 1.58", "O–H 1.55", "O–H 1.03"]}, {"between": ["the reactants' complex", "the products' complex"], "is_a_saddle": true, "energy_kJ_per_mol": 65.3, "changing_bonds_ang": ["Si–Si 2.44", "Si–O 1.88", "Si–O 2.68", "O–O 1.64", "O–H 1.06", "O–H 1.52", "O–H 1.44", "O–H 1.03"]}]}, "starts_in_the_search": 9183, "series": ["A bond on an edge of a ten-atom cage cut from silicon and capped with H, as on a (100) face, in which what changes is the centre's groups", "Si–Si bonds of a centre with F in cages cut from silicon, in which what changes is the site", "SiF₂–Si on an edge of a ten-atom cage cut from silicon and capped with H, as on a (100) face with each etchant"], "structures_ang": {"the separate cluster": ["F -0.947 2.317 -2.902", "Si 0.099 1.956 -1.706", "F 1.223 3.128 -1.841", "Si 1.082 -0.136 -2.120", "Si -0.638 -1.732 -2.007", "Si -1.687 -1.630 0.091", "Si -0.101 -2.027 1.776", "Si 1.587 -0.398 1.684", "Si 2.649 -0.502 -0.408", "Si 0.638 1.725 2.015", "Si -0.984 2.141 0.367", "Si -2.651 0.487 0.412", "H 1.729 -0.119 -3.462", "H -0.054 -3.086 -2.210", "H -1.624 -1.478 -3.092", "H -2.758 -2.667 0.150", "H 0.496 -3.379 1.594", "H -0.765 -1.987 3.108", "H 2.594 -0.653 2.754", "H 3.726 0.521 -0.493", "H 3.261 -1.846 -0.592", "H 1.689 2.777 1.952", "H -0.007 1.783 3.355", "H -1.562 3.508 0.496", "H -3.341 0.531 1.730", "H -3.653 0.766 -0.652"], "the reactants' complex": ["F 1.687 -0.591 -3.268", "Si 0.733 0.618 -2.715", "F 0.626 1.518 -4.084", "Si -1.486 0.030 -2.227", "Si -1.827 -0.625 -0.003", "Si -0.796 0.896 1.456", "Si -1.939 2.931 1.177", "Si -1.685 3.682 -1.036", "Si -2.596 2.087 -2.508", "Si 0.602 4.043 -1.452", "Si 1.779 2.026 -1.156", "Si 1.471 1.355 1.066", "O 3.677 -1.878 -1.762", "O 2.695 -2.913 -1.595", "S 1.705 -2.565 -0.303", "O 0.791 -3.686 -0.431", "O 1.139 -1.261 -0.569", "O 2.559 -2.608 0.874", "O -0.908 -4.528 1.600", "O 1.651 -2.013 3.405", "O -0.711 -2.836 3.450", "H -1.974 -0.980 -3.208", "H -3.295 -0.497 0.238", "H -1.466 -2.037 0.249", "H -0.975 0.421 2.860", "H -1.401 3.960 2.110", "H -3.387 2.752 1.477", "H -2.416 4.971 -1.212", "H -4.044 1.923 -2.199", "H -2.474 2.560 -3.914", "H 1.109 5.067 -0.497", "H 0.801 4.559 -2.834", "H 3.217 2.188 -1.513", "H 1.803 2.546 1.903", "H 2.386 0.264 1.475", "H 3.226 -1.287 -2.402", "H -0.329 -4.250 0.855", "H 0.272 -2.449 3.426", "H -1.806 -4.553 1.232", "H 1.725 -1.059 3.566", "H 2.015 -2.160 2.501", "H -1.331 -2.100 3.306", "H -0.823 -3.521 2.660"], "saddle 1": ["F -1.217 0.616 2.499", "Si -0.312 -0.199 1.304", "F -0.550 -1.621 2.150", "Si 1.506 1.288 1.502", "Si 2.525 1.840 -0.541", "Si 0.904 2.475 -2.117", "Si -0.189 4.399 -1.330", "Si -1.228 3.908 0.717", "Si 0.464 3.271 2.225", "Si -2.859 2.264 0.291", "Si -1.810 0.294 -0.447", "Si -0.714 0.811 -2.457", "O 0.716 -1.369 0.014", "O 2.152 -1.435 0.079", "S 2.702 -2.637 1.098", "O 4.101 -2.611 0.744", "O 1.993 -3.851 0.673", "O 2.370 -2.231 2.443", "O 0.126 -2.949 -1.711", "O -1.854 -4.397 -0.664", "O -0.435 -4.163 1.480", "H 2.528 0.859 2.497", "H 3.388 0.762 -1.088", "H 3.396 3.028 -0.304", "H 1.571 2.775 -3.419", "H -1.200 4.847 -2.329", "H 0.797 5.502 -1.157", "H -1.904 5.139 1.225", "H 1.451 4.389 2.255", "H -0.085 3.136 3.602", "H -3.762 2.796 -0.770", "H -3.691 2.011 1.498", "H -2.802 -0.800 -0.662", "H -0.091 -0.396 -3.068", "H -1.719 1.324 -3.431", "H -1.032 -4.315 0.666", "H -0.659 -3.492 -1.420", "H -0.132 -2.474 -2.520", "H 0.393 -2.173 -0.865", "H -2.019 -5.294 -1.001", "H -2.724 -3.963 -0.616", "H 0.532 -4.119 1.152", "H -0.626 -3.245 1.803"], "intermediate 1": ["F -0.640 -0.849 2.889", "Si -0.340 0.235 1.621", "F -1.324 1.368 2.472", "Si 1.592 1.576 1.689", "Si 2.868 1.237 -0.254", "Si 1.550 1.573 -2.170", "Si 0.794 3.796 -2.150", "Si -0.515 4.162 -0.235", "Si 0.845 3.801 1.650", "Si -2.368 2.720 -0.350", "Si -1.638 0.488 -0.351", "Si -0.341 0.184 -2.277", "O 0.399 -1.120 0.678", "O 1.649 -1.619 1.325", "S 1.950 -3.145 0.888", "O 3.321 -3.300 1.302", "O 1.734 -3.217 -0.561", "O 1.005 -4.000 1.614", "O -0.510 -3.887 -1.588", "O -2.509 -3.343 -0.038", "O -1.363 -3.300 2.297", "H 2.435 1.355 2.902", "H 3.497 -0.110 -0.290", "H 3.974 2.237 -0.307", "H 2.388 1.355 -3.387", "H -0.009 4.070 -3.376", "H 1.957 4.730 -2.158", "H -0.994 5.577 -0.236", "H 1.993 4.750 1.559", "H 0.097 4.137 2.893", "H -3.102 3.030 -1.612", "H -3.304 2.980 0.778", "H -2.828 -0.420 -0.374", "H 0.064 -1.234 -2.466", "H -1.115 0.579 -3.491", "H -1.889 -3.287 1.428", "H 0.374 -3.598 -1.149", "H -1.300 -3.651 -0.980", "H -0.609 -3.377 -2.415", "H -2.918 -2.489 -0.270", "H -3.216 -4.007 -0.125", "H -0.432 -3.631 2.044", "H -1.222 -2.357 2.583"], "saddle 2": ["F 1.195 0.139 2.500", "Si 0.671 -0.166 0.922", "F 2.215 0.513 0.413", "Si 1.016 -2.422 0.417", "Si -1.061 -3.345 -0.168", "Si -1.969 -2.254 -2.039", "Si -0.439 -2.393 -3.816", "Si 1.575 -1.337 -3.225", "Si 2.484 -2.517 -1.409", "Si 1.129 0.909 -2.698", "Si -0.397 1.016 -0.911", "Si -2.383 0.022 -1.640", "O -0.998 -0.023 1.360", "O -1.418 -0.758 2.712", "S -2.731 -0.041 3.293", "O -2.938 -0.787 4.522", "O -3.791 -0.161 2.312", "O -2.361 1.372 3.526", "O 0.037 2.166 3.729", "O 2.703 3.018 0.677", "O 0.584 3.893 1.823", "H 1.597 -3.158 1.579", "H -0.888 -4.786 -0.510", "H -2.003 -3.270 0.981", "H -3.237 -2.938 -2.431", "H -1.019 -1.742 -5.025", "H -0.174 -3.819 -4.154", "H 2.521 -1.404 -4.378", "H 2.707 -3.930 -1.828", "H 3.807 -1.948 -1.027", "H 2.393 1.627 -2.373", "H 0.549 1.558 -3.909", "H -0.625 2.446 -0.550", "H -2.832 0.633 -2.926", "H -3.481 0.199 -0.654", "H 0.679 4.811 2.131", "H -0.952 1.859 3.666", "H 0.577 1.389 3.428", "H 1.850 3.398 1.125", "H 2.576 2.026 0.557", "H 2.784 3.417 -0.211", "H -0.145 3.906 1.176", "H 0.194 2.884 3.033"], "the products' complex": ["F 1.184 0.954 2.321", "Si 1.519 0.684 0.767", "F 2.945 1.441 0.610", "Si 1.907 -1.553 0.237", "Si 0.059 -2.884 -0.303", "Si -1.114 -2.021 -2.139", "Si 0.384 -2.099 -3.952", "Si 2.253 -0.741 -3.517", "Si 3.368 -1.521 -1.605", "Si 1.559 1.489 -3.257", "Si -0.156 1.732 -1.665", "Si -1.884 0.190 -2.036", "O 0.468 1.575 -0.099", "O -1.133 -0.521 1.114", "S -2.438 -0.596 1.751", "O -2.208 -1.111 3.239", "O -3.349 -1.571 1.190", "O -3.044 0.750 1.875", "O -1.494 2.755 1.574", "O -0.486 0.436 4.531", "O -0.732 3.107 3.924", "H 2.630 -2.075 1.431", "H 0.683 -4.144 -0.810", "H -0.768 -3.254 0.867", "H -2.268 -2.920 -2.436", "H -0.287 -1.624 -5.194", "H 0.843 -3.497 -4.182", "H 3.196 -0.798 -4.672", "H 3.836 -2.913 -1.851", "H 4.553 -0.672 -1.309", "H 2.708 2.363 -2.893", "H 0.993 1.965 -4.550", "H -0.691 3.117 -1.707", "H -2.371 0.518 -3.410", "H -3.016 0.393 -1.101", "H -1.405 3.568 4.450", "H -2.131 1.951 1.653", "H -1.155 2.950 2.559", "H -1.559 -0.522 3.737", "H -0.356 0.155 5.451", "H 0.373 0.305 4.092", "H -0.689 2.186 4.283", "H -0.726 2.452 1.035"]}, "run_times": ["search by a learned potential (OrbMol-v2) plus a model of solvation (43 atoms): 995 s on 32 vCPUs (AMD EPYC).", "convergence of saddles, with the descents to their ends, by B3LYP-D4 in C-PCM water, in PySCF, 5 runs (43 atoms): 2,080 to 5,375 s each on 32 vCPUs (AMD EPYC).", "relaxation of the lowest candidates by B3LYP-D4 in C-PCM water, in PySCF, 3 runs (43 atoms): 2,213 to 3,907 s each on 32 vCPUs (AMD EPYC).", "vibrations by B3LYP-D4 in C-PCM water, in PySCF, 22 runs (26 to 43 atoms): 917 to 3,077 s each on 32 vCPUs (AMD EPYC, Intel Xeon).", "def2-TZVPD single points in PySCF, in four functionals in SMD water, and in ωB97M-V also in C-PCM and a vacuum, 6 runs (43 atoms): 1,745 to 2,505 s each on 16 vCPUs (AMD EPYC, Intel Xeon).", "search by a learned potential (OrbMol-v2) plus a model of solvation, 3 runs (17 to 27 atoms): 43 to 750 s each on 16 vCPUs (AMD EPYC).", "relaxation of the lowest candidates by B3LYP-D4 in C-PCM water, in PySCF, 2 runs (26 to 27 atoms): 85 to 118 s each on 16 vCPUs (AMD EPYC).", "relaxation of the lowest candidates by B3LYP-D4 in C-PCM water, in PySCF (17 atoms): 199 s on 8 vCPUs (AMD EPYC).", "vibrations by B3LYP-D4 in C-PCM water, in PySCF (17 atoms): 281 s on 16 vCPUs (AMD EPYC).", "search by a learned potential (OrbMol-v2) plus a model of solvation, 2 runs (7 to 8 atoms): 141 to 193 s each on 4 vCPUs (AMD EPYC).", "relaxation of the lowest candidates by B3LYP-D4 in C-PCM water, in PySCF, 2 runs (7 to 8 atoms): 51 to 68 s each on 4 vCPUs (AMD EPYC).", "vibrations by B3LYP-D4 in C-PCM water, in PySCF, 2 runs (7 to 8 atoms): 86 to 151 s each on 4 vCPUs (AMD EPYC).", "def2-TZVPD single points in PySCF, in four functionals in SMD water, and in ωB97M-V also in C-PCM and a vacuum, 2 runs (26 to 27 atoms): 649 to 669 s each on 8 vCPUs (AMD EPYC, Intel Xeon).", "def2-TZVPD single points in PySCF, in four functionals in SMD water, and in ωB97M-V also in C-PCM and a vacuum, 3 runs (7 to 17 atoms): 83 to 347 s each on 4 vCPUs (AMD EPYC)."]}